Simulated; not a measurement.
{"formula": "Rb2Li2PdO4", "space_group": "C2/m", "property": "refractive index and optical absorption", "method": {"name": "r²SCAN by independent particles, moved to HSE06's gap, without excitons, local fields, phonons or spin–orbit coupling", "program": "dft", "known_error": "In our tests on 54 crystals with direct gaps over 1.2 eV, it missed the refractive index measured below the gap by 3% on average, while Abbe numbers were about a quarter too high, and absorption near the edge was often only half the measured."}, "notes": ["The onsets share the error of HSE06's gap. We have no test on such crystals, and in our tests on nine compounds of Pd, Pt or Ir without moments, none an oxide, fluoride or chloride, HSE06 missed the measured gap by 0.3 eV on average, either way.", "Coordinates of k are in the reciprocal axes of the conventional cell.", "The remaining notes are on the crystal's structure and ground state.", "In our tests on compounds of Rh, Ir, Pd, Pt or Au with oxygen or a halogen, the gap in r²SCAN was typically 30 to 50% narrower than HSE06's, which may itself be too wide."], "values": {"refractive_index_at_long_wavelengths": 2.17, "electronic_permittivity": 4.7, "refractive_index_at_589_nm": 2.31, "refractive_index_at_589_nm_by_polarisation": {"at 6° from c": 2.12, "nearly perpendicular to the bc plane": 2.34, "along b": 2.45}, "birefringence_at_long_wavelengths": 0.267, "birefringence_at_589_nm": 0.338, "abbe_number": null, "onset_of_direct_absorption_at_1_per_μm_eV": 2.73, "onset_above_band_gap_eV": 0.32, "onset_of_direct_absorption_at_10_per_μm_eV": 3.51, "direct_absorption_at_589_nm_per_μm": 0, "efficiency_of_an_ideal_solar_cell_0.5_μm_thick_by_direct_absorption_percent": 6.8}, "structure": {"cell": {"a": 12.049, "b": 3.283, "c": 6.175, "beta": 108.02}, "sites": [["Rb", "4i", 0.1386, 0, 0.557], ["Li", "4i", 0.3236, 0, 1.0004], ["Pd", "2a", 0, 0, 0], ["O", "4i", 0.1809, 0, 0.1338], ["O", "4i", 0.4836, 0, 0.1957]], "relaxed_in": "r²SCAN", "starting_structure": "a calculated one from the Alexandria database"}, "ground_state": {"method": "r²SCAN", "program": "dft", "energy_above_hull_meV_per_atom": 4, "magnetic_order": "none"}, "notes_on_the_results": {"notes": ["Every transition is moved up by 1.36 eV, which makes the least direct gap 2.73 eV, as in HSE06. The band gap in HSE06 is 2.41 eV, and without phonons nothing is absorbed between the two.", "The transition across r²SCAN's least direct gap, at the zone-boundary point k = (0.5, 0.5, −0.5), is forbidden or nearly so: its Kane energy 2|p|²/m is under 0.01 eV. The first transition at that point whose mean Kane energy is 1 eV or more lies 2.42 eV higher.", "The polarisations' onsets lie close together: their spread, from where one reaches 1 per μm to where all do, is 0.08 eV.", "Up to 10 eV, the mean ε₂, smoothed by 0.1 eV, has 5 peaks, of which the lowest in energy and the most prominent are 7.8 at 4.5 eV, 7.9 at 4.9 eV, 7.1 at 5.4 eV and 3.4 at 6.3 eV.", "The mean index rises by 0.1476 from 656 to 486 nm, for an Abbe number of 8.9, which doesn't count, since the crystal absorbs at or near those wavelengths.", "Sunlight (AM1.5G) offers 7.3 mA/cm² above the band gap of 2.41 eV, of which a film 500 nm thick on a mirror, with no reflection at its front, absorbs 3.5 by direct transitions. With only the radiative loss of a perfect absorber with that gap, a film's efficiency would be 6.8%. With so indirect a gap a real film also absorbs with a phonon's help, as silicon does, and could be far more efficient."]}, "run_times": {"this_property": ["HSE06 single point with band energies, 2 runs (9 atoms, 135 k-points): 16 s (bands at 1 k-point) and 43 s (bands at 7 k-points) on 16 vCPUs (Intel Xeon).", "r²SCAN single point with independent-particle optics (9 atoms, 144 k-points, 72-point k-mesh for the optics, 65 bands, k·p interpolation between the k-points): 44 s on 4 vCPUs (Intel Xeon).", "r²SCAN single point with independent-particle optics (9 atoms, 144 k-points, 1 k-point for the optics, 18 empty bands): 16 s on 4 vCPUs (Intel Xeon).", "Together these used 20 vCPU-minutes."]}}